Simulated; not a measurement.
{"formula": "KLaAg2Sb2", "space_group": "P-3m1", "property": "refractive index and optical absorption", "method": {"name": "r²SCAN+rVV10 by independent particles, moved to HSE06's gap, without excitons, local fields, phonons or spin–orbit coupling", "program": "dft", "known_error": "In our test on PbTe, whose gap spin–orbit coupling nearly closes, this method falsely made it a solar cell of 28% efficiency."}, "notes": ["If p, d or f levels of Sb form a band edge, spin–orbit coupling mixes them, which can brighten a weak or forbidden transition, though not one that parity forbids, and can shrink the spread between polarisations. r²SCAN+rVV10 misplaces the f levels of La, so the transitions from or to them are unreliable.", "The onsets share the error of HSE06's gap. In our tests on 80 compounds of Cu or Ag, HSE06 missed the measured gap by 0.35 eV on average, and was usually too narrow.", "Coordinates of k are in the reciprocal axes of the conventional cell.", "The remaining notes are on the crystal's structure and ground state.", "With spin–orbit coupling a gap in r²SCAN+rVV10 is usually too narrow, so it needn't be nearer the real one than the gap without."], "caution": "Some of these results are doubtful; see the notes after them.", "structure": {"cell": {"a": 4.75, "c": 8.848}, "sites": [["K", "1a", 0, 0, 0], ["La", "1b", 0, 0, 0.5], ["Ag", "2d", "1/3", "2/3", 0.2704], ["Sb", "2d", "1/3", "2/3", 0.7178]], "relaxed_in": "r²SCAN+rVV10", "starting_structure": "a guess, made by putting other elements into another crystal's structure, and relaxing or resizing it with learned potentials"}, "values": {"refractive_index_at_long_wavelengths": 3.57, "electronic_permittivity": 12.7, "refractive_index_at_589_nm": 4.74, "refractive_index_at_589_nm_by_polarisation": {"across c": 5.24, "along c": 3.53}, "birefringence_at_long_wavelengths": 0.769, "birefringence_at_589_nm": 1.717, "abbe_number": null, "onset_of_direct_absorption_at_1_per_μm_eV": 1.3, "onset_above_band_gap_eV": 1.08, "onset_of_direct_absorption_at_10_per_μm_eV": 1.61, "direct_absorption_at_589_nm_per_μm": 30, "efficiency_of_an_ideal_solar_cell_0.5_μm_thick_by_direct_absorption_percent": 0.7}, "ground_state": {"method": "r²SCAN+rVV10", "program": "dft", "energy_above_hull_meV_per_atom": 0, "magnetic_order": "none"}, "notes_on_the_results": {"notes": ["Spin–orbit coupling takes much of HSE06's gap, so this spectrum, which lacks it, may be far from the real one.", "Every transition is moved up by 0.37 eV, which makes the least direct gap 1.29 eV, as in HSE06. The band gap in HSE06 is 0.22 eV, and without phonons nothing is absorbed between the two.", "The transition across r²SCAN+rVV10's least direct gap, at a point near k = (0, 0, 0.17), is weak: its Kane energy 2|p|²/m is 0.30 eV, as a mean over polarisations (0.46 across c and 0.00 along c). That is summed over the 2 transitions within about 0.03 eV of the lowest. The first transition at that point whose mean Kane energy is 1 eV or more lies 0.22 eV higher.", "Some polarisation reaches 1 per μm at 1.30 eV, and at 1.64 eV all of them do, a spread of 0.34 eV. By axis, it is first reached at 1.30 eV across c and 1.64 eV along c.", "Up to 8 eV, the mean ε₂, smoothed by 0.1 eV, has a peak of 23 at 2.3 eV.", "Light of 589 nm lies above the direct gap, so the index there is the real part of a complex one, which we haven't tested and which can change fast with the wavelength. The mean index doesn't rise from 656 nm to 486, where it is 4.51 and 3.01, so it has no Abbe number.", "Sunlight (AM1.5G) offers 69.0 mA/cm² above the band gap of 0.22 eV, of which a film 500 nm thick on a mirror, with no reflection at its front, absorbs 35.6 by direct transitions. With only the radiative loss of a perfect absorber with that gap, a film's efficiency would be 0.7%. With so indirect a gap a real film also absorbs with a phonon's help, as silicon does, and could be far more efficient.", "Spin–orbit coupling, which is left out, leaves little or no band gap, and may move the onsets too. A solar cell's efficiency could be far from this one.", "The remaining notes are on the crystal's structure and ground state.", "In r²SCAN+rVV10, a gap as narrow as this crystal's is often half the real one, or less.", "Spin–orbit coupling takes the ground state's density of states at the Fermi level from 0.00 to 0.02 per eV per atom."]}, "run_times": {"this_property": ["HSE06 single point with band energies (6 atoms, 108 k-points, bands at 3 k-points): 34 s on 16 vCPUs (Intel Xeon).", "r²SCAN+rVV10 single point with independent-particle optics (6 atoms, 243 k-points, 88 bands, k·p interpolation between the k-points): 25 s on 4 vCPUs (AMD EPYC).", "r²SCAN+rVV10 single point with independent-particle optics (6 atoms, 243 k-points, 1 k-point for the optics, 23 empty bands): 11 s on 4 vCPUs (AMD EPYC).", "Together these used 11 vCPU-minutes."]}}